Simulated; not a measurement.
{"formula": "Cr3(PO4)2", "space_group": "P-1", "property": "effective masses", "method": {"name": "r²SCAN+U without spin–orbit coupling or phonons, as the bare bands' conductivity masses, averaged over each edge's carriers at 300 K", "program": "The DFT code and BoltzTraP2 26.3.1"}, "notes": ["A carrier's mass is the harmonic mean over directions.", "The distance to the next band is the least at one k-point, among the states within 0.1 eV of the edge.", "The moments are held in their order, which a real crystal may have lost at 300 K. Another order, even of nearly the same energy, can halve or double a heavy mass.", "Values are capped at 50 mₑ. A heavier mass is only rough, and the interpolation's noise can make it far too light.", "These masses can depend strongly on the U, and with the same U two codes differed by a quarter in one of our tests. Real carriers in such a crystal may hop as small polarons, which are left out.", "The remaining notes are on the crystal's structure and ground state.", "In our tests on oxides, the gap in r²SCAN with a U missed measured ones by 0.5 eV on average, and was about as often too wide as too narrow.", "r²SCAN+U can choose the wrong magnetic order, or give one to a crystal that really has none."], "caution": "Some of these results are doubtful; see the notes after them.", "values": {"electron_mass_mₑ": 15, "electron_masses_by_direction_mₑ": {"at 22° from [1−10]": 10, "at 13° from a": 15, "at 15° from the normal to the ab plane": 23}, "electron_density_of_states_mass_mₑ": 11, "effective_density_of_conduction_states_at_300_K_per_cm3": 8.8e+20, "distance_to_the_next_conduction_band_of_its_spin_eV": 0.03, "hole_mass_mₑ": 9.2, "hole_masses_by_direction_mₑ": {"at 2° from b": 4.7, "at 4° from the normal to the bc plane": 9.1, "normal to the ab plane": "over 50"}, "hole_density_of_states_mass_mₑ": 7.5, "effective_density_of_valence_states_at_300_K_per_cm3": 5.2e+20, "distance_to_the_next_valence_band_of_its_spin_eV": 0.01}, "structure": {"cell": {"a": 4.929, "b": 5.5, "c": 6.355, "alpha": 74.17, "beta": 87.67, "gamma": 69.36}, "sites": [["Cr", "1a", 0, 0, 0], ["Cr", "2i", 0.273, 0.2164, 0.3205], ["P", "2i", 0.3615, 0.3393, 0.7826], ["O", "2i", 0.1626, 0.6214, 0.6638], ["O", "2i", 0.2336, 0.2309, 0.0019], ["O", "2i", 0.3332, 0.6674, 0.1704], ["O", "2i", 0.3714, 0.1385, 0.6459]], "relaxed_in": "r²SCAN+U (U = 1 eV on Cr)", "starting_structure": "a calculated one from the Open Quantum Materials Database"}, "ground_state": {"method": "r²SCAN+U", "program": "dft", "energy_above_hull_meV_per_atom": 40, "magnetic_order": "antiferromagnetic"}, "notes_on_the_results": {"notes": ["Holes: 4.66 mₑ at 2° from b, 9.08 at 4° from the normal to the bc plane and 350 normal to the ab plane, with a harmonic mean of 9.16. Their density-of-states mass, with all bands and valleys, is 7.54 mₑ. At the edge's own wavevector, the next band of its spin lies 0.17 eV lower. Among the states within 0.1 eV of the edge, that vertical distance falls to about 0.01 eV.", "The magnetic cell is twice as large as the crystal's primitive cell. That folds the bands, so the next band can be the same one, brought from another wavevector."], "on_the_method": {"known_error": "We have no test on magnets or on bands as narrow as its electrons' and holes', whose masses depend strongly on the functional and the U, and whose real carriers often hop as small polarons."}}, "run_times": {"this_property": ["r²SCAN+U single point with band energies, 5 runs (26 atoms, 160 k-points, spin-polarised): from 28 s (bands at 1 k-point) to 1.9 min (bands at 320 k-points) on 16 vCPUs (AMD EPYC), summing to 6.1 min.", "BoltzTraP2, band interpolation and Boltzmann transport (26 atoms, 16 bands, 364 irreducible k-points): 9 s on 4 vCPUs (AMD EPYC).", "Together these used 98 vCPU-minutes."]}}